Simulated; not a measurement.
{"formula": "MgTiO3", "space_group": "R3c", "property": "surface energy and band edges", "of": {"face": "(1 1 -2 0)", "termination": "O, with O at 0.66 Å and O at 0.99 Å beneath it as cut"}, "method": {"name": "r²SCAN on a slab, with HSE06 for the band edges that are marked so", "program": "dft", "known_error": "In our tests on ten faces, ionisation energies were on average 0.4 eV off in HSE06 and 0.8 in r²SCAN, and up to 1.1 and 1.7 too low (MgO), and seven faces' affinities 0.3 and 0.4 eV off on average, and up to 0.9 and 1.2; the surface energy is untested."}, "notes": ["The cut isn't flat, but goes round some atoms.", "The cut breaks 19.9 Mg–O (2.05 to 2.14 Å) and 9.9 Ti–O (2.14 Å) bonds per nm², for the two new faces together.", "The slab is bare and stoichiometric. A learned potential (PET-OMat) chose its cut and starting positions, from which r²SCAN relaxed it, with its middle held. A reconstruction may have been missed.", "The remaining notes are on the crystal's structure and ground state.", "In a wide-gap oxide of Ti, V, Nb, Ta, Mo or W, the gap in r²SCAN is typically 0 to 15% below the measured edge of absorption, by our tests."], "caution": "Some of these results are doubtful; see the notes after them.", "values": {"surface_energy_J_per_m2": 1.59, "ionisation_energy_eV": 7.39, "electron_affinity_eV": 3.5, "ionisation_energy_hse06_eV": 8.11, "electron_affinity_hse06_eV": 2.99, "gap_at_face_eV": 3.89, "tensile_surface_stress_averaged_over_directions_N_per_m": 3.8, "outer_atoms_move_out_from_slab_middle_A": {"O": -0.68}}, "structure": {"cell": {"a": 5.069, "c": 13.743}, "sites": [["Mg", "6a", 0, 0, 0], ["Ti", "6a", 0, 0, 0.2141], ["O", "18b", 0.0425, 0.3465, 0.2734]], "relaxed_in": "r²SCAN", "starting_structure": "a calculated one from the Materials Cloud three-dimensional crystals database, as copied in the data set Massive Atomic Diversity", "slab": {"atoms": 70, "thickness_A": 17.7, "surface_cell": {"a": 5.44, "b": 7.43, "gamma": 84.5}}}, "ground_state": {"method": "r²SCAN", "program": "dft", "energy_above_hull_meV_per_atom": 21, "magnetic_order": "none"}, "notes_on_the_results": {"notes": ["Relaxing moves O atoms by up to 1.6 Å, so the values are of a face that has rearranged, and may no longer end as it was cut.", "Another cut of this face gives 1.55 J/m².", "The remaining notes are on the crystal's structure and ground state.", "The crystal lies 21 meV per atom above another structure of this formula, a measured one (COD 9003758) in space group R-3."]}, "run_times": {"this_property": ["The learned potential PET-OMat, screening and relaxations of candidate slabs, 5 runs (at most 128 atoms): from 77 s (1 face) to 8.7 min (13 faces) on 16 vCPUs (AMD EPYC), summing to 15 min.", "r²SCAN relaxation in a fixed cell, 4 runs (9 k-points, cell with vacuum): from 97 s (50 atoms, 6 steps) to 4.1 min (70 atoms, 8 steps) on 16 vCPUs (AMD EPYC), summing to 10 min.", "r²SCAN single point, 19 runs: from 23 s (10 atoms, 1,815 k-points) to 42 min (120 atoms, 49 k-points, cell with vacuum) on 16 vCPUs (AMD EPYC), summing to 97 min.", "r²SCAN single point, 8 runs: from 6 s (10 atoms, 96 k-points) to 59 s (50 atoms, 6 k-points, cell with vacuum) on 4 vCPUs (AMD EPYC), summing to 3.4 min.", "r²SCAN single point with band energies, 2 runs (70 atoms, 12 k-points, bands at 29 k-points, cell with vacuum): 3.3 to 4.1 min each on 16 vCPUs (AMD EPYC).", "r²SCAN single point with band energies (10 atoms, 4×4×4 k-mesh, bands at 1 k-point): 4 s on 4 vCPUs (AMD EPYC).", "HSE06 single point with band energies (10 atoms, 4×4×4 k-mesh, bands at 4 k-points): 13 s on 16 vCPUs (AMD EPYC).", "HSE06 single point, 2 runs (50 atoms, 6 k-points, cell with vacuum): 6.5 to 7.0 min each on 16 vCPUs (AMD EPYC).", "Together these used 38 vCPU-hours.", "These runs were for 7 cuts of its faces together."]}}